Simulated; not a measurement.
{"formula": "SrCa4P8", "space_group": "C2/m", "property": "point defect", "of": {"defect": "Se on P's site", "site": ["P", "8j", 0.2221, 0.3453, 0.7332]}, "method": {"name": "HSE06 supercell at one k-point, with the atoms held where r²SCAN left them after a search in PBEsol, and corrected for its size", "program": "VASP 6.6.1, with our DFT code for the band gap and the permittivities, and pydefect 0.10.1 for the correction"}, "notes": ["Only the nearest neighbours are listed, so longer bonds may be left out.", "The remaining notes are on the crystal's structure and ground state.", "The gap in r²SCAN is typically 20 to 30% too narrow, by our tests."], "caution": "Some of these results are doubtful; see the notes after them.", "values": {"host_band_gap_eV": 1.87, "stable_charges": [1, 0, -1], "transition_levels": [{"charges": "+1/0", "above_valence_band_eV": 1.38, "below_conduction_band_eV": 0.49}, {"charges": "0/-1", "above_valence_band_eV": 1.43, "below_conduction_band_eV": 0.44}]}, "structure": {"cell": {"a": 6.993, "b": 11.929, "c": 7.545, "beta": 107.18}, "sites": [["Sr", "2a", 0, 0, 0], ["Ca", "4g", 0, 0.3262, 0], ["Ca", "4h", 0, 0.1645, 0.5], ["P", "4i", 0.2805, 0, 0.7425], ["P", "4i", 0.4486, 0, 0.3386], ["P", "8j", 0.2221, 0.3453, 0.7332]], "relaxed_in": "r²SCAN", "starting_structure": "a calculated one, made by putting other elements into a structure from the Materials Project or the Crystallography Open Database and relaxing it with the learned potential PET-OMat"}, "ground_state": {"method": "r²SCAN", "program": "our DFT code", "energy_above_hull_meV_per_atom": 7, "magnetic_order": "none"}, "notes_on_the_results": {"notes": ["Charges from +1 to −1 were calculated, in a supercell of 52 atoms whose images lie 11.0 Å apart. There, at one mean-value k-point, away from Γ, VASP relaxed 13 defect structures with PBEsol, and then, with r²SCAN, the best at each charge that the defect held. A relaxation stops, often at its first step in the second functional, once it is predicted to gain under 4 meV more in the first or 8 meV in the second, and that gain is counted. One that runs out of steps may have up to 50 meV left. The size correction (after Kumagai and Oba) uses a static permittivity of 14.0 to 15.9 by axis. Of three sites it is on the one that is lowest at a charge of +1, by 0.04 and 2.52 eV in PBEsol. Its other charges were started only there, and on another site its levels may differ.", "VASP then ran HSE06 on four of the defect's structures and on the perfect cell, with the atoms held. Those are the states that were stable in r²SCAN or might become so, and the hybrid hasn't tested any other charge. The valence-band top is the perfect cell's highest level, moved by r²SCAN's step from its k-point to the true top, and the gap of 1.9 eV is HSE06's by our DFT code.", "As the Fermi level rises through the gap, the defect's charge goes from +1 to 0, then −1. (+1/0) lies 1.38 eV above the valence-band top and 0.49 eV below the conduction-band bottom. (0/−1) lies 1.43 eV above the valence-band top and 0.44 eV below the conduction-band bottom.", "Counting from the valence-band top, the study from r²SCAN's energies, in the same gap, has (+1/0) at 1.22 eV; (0/−1) unsettled at 1.51 eV. That study's energy at a charge of 0 isn't plain r²SCAN's, whose self-interaction tends to spread a carrier. The trapped electron's energy is taken from its orbital, as calculated in the same structure without that carrier. Not all of that study's levels are settled.", "At a charge of +1, it has 1 P at 2.44 Å and 2 Ca at 2.95 Å, where P had 1 P at 2.18 Å and 2 Ca at 2.89 to 2.92 Å. At a charge of 0, with one unpaired electron and 64% of the atoms' spin on one P and one Se, it has 4 Ca at 2.83 to 2.93 Å, 1 P at 2.94 Å and 1 Sr at 2.99 Å, where P had 1 P at 2.18 Å, 3 Ca at 2.89 to 2.98 Å and 1 Sr at 2.99 Å, and lies 0.5 Å off the site. At a charge of −1, it has 4 Ca at 2.85 to 2.91 Å and 1 Sr at 2.95 Å, where P had 1 P at 2.18 Å, 3 Ca at 2.89 to 2.98 Å and 1 Sr at 2.99 Å (of which 1 P is now 3.81 Å away), and lies 0.3 Å off the site, and one P atom has moved 1.3 Å away from the defect's site.", "With self-interaction taken out, the study in r²SCAN traps an electron 0.65 eV from the conduction-band bottom, at a charge of 0. Methods can differ by half an eV or more on such a carrier, even on one structure.", "The charge 0 is stable by only 0.03 eV, which is within this method's error, so it may not be stable at all."], "on_the_method": {"known_error": "Twenty donors' levels were 0.13 eV from measured ones on average, but the eight deeper than 0.1 eV were 0.3 off and the worst 1.2."}}, "run_times": {"this_property": ["Our DFT code, r²SCAN single point (13 atoms, 32 k-points): 6 s on 4 vCPUs (AMD EPYC).", "Our DFT code, HSE06 single point with band energies (13 atoms, 63 k-points, bands at 6 k-points): 4.2 min on 16 vCPUs (AMD EPYC).", "Our DFT code, r²SCAN single point with band energies (13 atoms, 63 k-points, bands at 4 k-points): 9 s on 4 vCPUs (AMD EPYC).", "Our DFT code, r²SCAN DFPT Γ-point phonons, permittivity and Born charges with their ground state (13 atoms, 84 k-points, further k-points of its own for the field's response): 66 s on 16 vCPUs (AMD EPYC).", "pydefect, finite-size charge corrections, 29 runs: 2 to 4 s each on 4 vCPUs, summing to 79 s.", "Its runs, timed or not, include those on the perfect crystal, and the semilocal search for the defect's structures."]}}